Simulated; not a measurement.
{"formula": "RbPuSe4", "space_group": "P4/nbm", "property": "orbital make-up of the electronic states", "method": {"name": "r²SCAN+rVV10, with Löwdin's projections of the states", "program": "our DFT code", "known_error": "In our tests on 61 crystals, our DFT code and VASP agreed within 0.05 eV on a centre and 1 point on a share nine times in ten, but another choice of orbitals often changes a share by 10 to 60% of itself, and typically moves a centre by 0.1 eV, or by 0.3 for an early metal's d and 0.7 for a metal's p."}, "notes": ["Our DFT code projects the states on free atoms' orbitals, made orthogonal by Löwdin's method, and our own script averages over energy, so counts and shares are approximate.", "A shell's centre is the mean energy of the middle 80% of its filled states, over all its element's atoms, and its marks are the means around their 10% and 90% points. Its count includes its share of the bonds, so a formally empty shell has one too.", "Energies are from the valence-band top, and states are counted down to −12 eV, or −17 for Rb 4p, Pu 6d and Se 4p. A shell may have gaps between its marks, so its centre is a mean and needn't be a level. Weight in a distant band can pull a mark far out, and the centre too.", "In reality the 5f states of Pu are much changed by spin–orbit coupling and by correlation, which are left out, so their figures are only a rough guide.", "The shares of the highest filled and the lowest empty state are means over any states that are degenerate with them. Those within 0.3 eV can differ, since a flatter band nearby can outweigh that state.", "The rest of the states lies in shells that aren't named, such as most elements' outer s, or in no orbital, as between the atoms. Most metals' empty p shells aren't projected on, so their neighbours' counts and shares take in part of that weight.", "The d shell of Pu is wide enough to take in part of the neighbours' states, so its weight in the filled states can be too high.", "These states are calculated without spin–orbit coupling, which would split Rb 4p and Se 4p, and could mix or swap the make-up of the band edges.", "The remaining notes are on the crystal's structure and ground state.", "A partly filled 5f shell has several states in r²SCAN, and a calculation can end in one that is up to 0.1 eV per atom above the lowest, with another gap and another ranking of the magnetic orders.", "r²SCAN puts the filled 5f levels of plutonium too high and the empty ones too low, so the real gap may be much wider than r²SCAN's.", "The ground state's band edges weren't searched for again with spin–orbit coupling, so its gap with that may be too wide. The ground state's two gaps alone don't show whether spin–orbit coupling has inverted the bands.", "With spin–orbit coupling a gap in r²SCAN+rVV10 is usually too narrow, unless the bands are inverted, so it needn't be nearer the real one than the gap without.", "r²SCAN+rVV10 can choose the wrong magnetic order, or give one to a crystal that really has none."], "caution": "The crystal's structure or ground state is in some doubt; see the notes after the results.", "values": {"filled_shells": {"Rb 4p": {"electrons_per_atom": 6.0, "centre_eV": -11.23, "lower_mark_eV": -11.6, "upper_mark_eV": -11.1}, "Pu 6d": {"electrons_per_atom": 2.2, "centre_eV": null, "lower_mark_eV": null, "upper_mark_eV": -1.2}, "Pu 5f": {"electrons_per_atom": 5.3, "centre_eV": -0.77, "lower_mark_eV": -1.9, "upper_mark_eV": -0.1}, "Se 4p": {"electrons_per_atom": 4.4, "centre_eV": -2.88, "lower_mark_eV": -5.3, "upper_mark_eV": -1.0}}, "shares_within_0.3_eV_of_the_valence_band_top_percent": {"Pu 5f": 84, "Se 4p": 13, "Pu 6d": 2, "the rest": 1}, "shares_within_0.3_eV_of_the_conduction_band_bottom_percent": {"Pu 5f": 84, "Se 4p": 10, "Pu 6d": 5, "the rest": 2}, "shares_of_the_highest_filled_state_percent": {"Pu 5f": 74, "Se 4p": 21, "Pu 6d": 3, "the rest": 2}, "shares_of_the_lowest_empty_state_percent": {"Pu 5f": 78, "Se 4p": 12, "Pu 6d": 8, "the rest": 3}}, "structure": {"origin_choice": 2, "cell": {"a": 6.322, "c": 8.553}, "sites": [["Rb", "2a", 0.25, 0.25, 0], ["Pu", "2b", 0.25, 0.25, 0.5], ["Se", "8m", 0.1158, 0.8842, 0.296]], "relaxed_in": "r²SCAN+rVV10", "starting_structure": "a calculated one from the Alexandria database"}, "ground_state": {"method": "r²SCAN+rVV10", "program": "our DFT code", "energy_above_hull_meV_per_atom": 11, "magnetic_order": "antiferromagnetic"}, "notes_on_the_results": {"notes": ["Part of Pu 6d lies far down, among the s bands, which pull its lower mark down to −13.6 eV, and can pull its centre too, which comes out at −4.70 eV, so neither is given as a value.", "The highest energy at which Rb 4p holds most of the states is −10.97 eV, and the next band begins 5.50 eV above that.", "The remaining notes are on the crystal's structure and ground state.", "The ground state's moments on plutonium are the spins alone, without the orbital moments that spin–orbit coupling brings. The real moments on plutonium, and their order, may be quite different, or they may vanish.", "In its magnetic order, a distortion shifts atoms by up to 0.02 Å, which is averaged out in the structure that is given."]}, "run_times": {"this_property": ["Our DFT code, r²SCAN+rVV10 single point with density of states (24 atoms, 60 k-points, 315-point k-mesh for the density of states, spin-polarised): 16 min on 16 vCPUs (Intel Xeon)."]}}